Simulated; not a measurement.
{"fragment": "NH2", "formula": "H2N", "face": "Rh(111)", "about": "Part of a network of reactions for the thermal atomic layer deposition of Rh on itself. The slab was cut from the crystal at rev-vdW-DF2's lattice (a = 3.811 Å), and is 6.6 Å thick, with its lowest 50% of atoms held. In rev-vdW-DF2's tests of this slab with Cl, CO and an adatom, a finer k-mesh than the energies' moved an energy of adsorption by up to 0.01 eV (0.6%), a wider cell (where the site was the same) by 0.04 eV (2.1%), and more held layers by 0.06 eV (3.0%), where the percentages are of those energies' mean size. The clean slab has no moment in rev-vdW-DF2, but r²SCAN+rVV10 has a magnetic state that is 3 meV an atom lower, which isn't used.", "method": "Plane-wave PAW DFT. rev-vdW-DF2 made the structures and vibrations, from starts that learned potentials proposed, and r²SCAN+rVV10, optB88-vdW and RPBE are single points on those structures. optB88-vdW is close kin to rev-vdW-DF2, so their agreement shows little, and RPBE has no dispersion, so it binds large fragments too weakly. A star marks what is adsorbed. Each fragment is alone in its cell on a clean face, where a film that grows is crowded and rough. Energies are electronic, with no zero-point energy unless they say so. The slab is Rh64, with its lowest 32 atoms held, in a cell of 1.01 nm² by 22.5 Å, with a dipole correction. Its k-mesh is 2×2 shifted for structures and 3×3 shifted for energies, which are extrapolated from a Gaussian smearing of 0.2 eV. Each energy had a search for lower electronic states. rev-vdW-DF2's also tested for a magnet, and the other methods have spin only where it found one. Free molecules and solids were relaxed in rev-vdW-DF2 too, in cells and meshes of their own, and each method has one cutoff for them and the slab. Atoms count as bonded within 1.22 times the sum of their covalent radii plus 0.1 Å, and hollows of different stacking aren't told apart. Wavenumbers are with the slab held still, so by the reduced mass the stretch of a bond to one of its atoms is too low, by up to about half where that atom is much the lighter.", "search": "The learned potential PET-MAD relaxed 32 starts, which were made by docking it at random sites. It then tried 16 changes to the lowest. Another learned potential relaxed 48 more starts. DFT relaxed 2 of the proposed structures.", "known_errors": ["Against 9 binding energies of H, O and small molecules on Ru, Rh and Ir, derived from measurements, the mean absolute error was 0.33 eV (29% of the mean size) in rev-vdW-DF2, 0.49 (43%) in r²SCAN+rVV10, 0.33 (29%) in optB88-vdW and 0.29 (25%) in RPBE. In rev-vdW-DF2, all of them were too strong. RPBE's error is mostly that of NH₃ and two alkanes, which it binds too weakly or not at all. In rev-vdW-DF2, 7 differences between them of over 0.2 eV (0.61 on average) were 25% off, and 100% had the right sign. So rev-vdW-DF2 missed our pass mark (0.2 eV and 25%, with differences under 50% off and 85% right in sign). Trends between faces are barely tested. No measured case had a halogen, a precursor or a large ligand, or was on Mo or a compound.", "A random 75 early fragments were searched again, about three times as hard and from another seed. In rev-vdW-DF2 that found a state over 0.1 eV lower (3% of a mean formation energy) in 6 of them, by at most 0.8 eV. The larger ones among them had had about 50 to 65 starts on PET-MAD, where later ones have 112."], "formation_energy_eV": {"reaction": "NH3(g) → NH2* + 0.5 H2(g)", "rev-vdW-DF2": -0.48, "r²SCAN+rVV10": -0.57, "optB88-vdW": -0.48, "RPBE": 0.08, "range": "0.65 eV, 161% of their mean size (0.09 eV without RPBE)", "signs": "differ, but only by RPBE's"}, "in_rev-vdW-DF2": {"bonded": "N to 2 Rh", "bonds_to_the_slab_Å": {"N1–Rh(s)": [2.06, 2.06]}, "own_bonds_Å": {"N1–H2": 1.02, "N1–H3": 1.02}, "bader_charge_e": -0.22, "bader_charges_e": {"N1": -0.97, "H2": 0.37, "H3": 0.37}, "work_function_eV": {"clean": 5.43, "with_it": 4.94}, "d_band_centre_of_the_bonded_atoms_when_clean_eV": -1.77, "largest_move_of_a_slab_atom_Å": 0.11, "wavenumbers_cm-1": "173 327 477 636 650 729 1481 3321 3414", "poses_and_their_eV_above_it_on_the_structures_mesh": [["N to 2 Rh", 0.0], ["N to 2 Rh", 0.02]], "structure_Å": "N1 0.00 0.00 1.68; H2 0.00 -0.84 2.27; H3 0.00 0.83 2.28; Rh(s) -1.34 0.04 0.11; Rh(s) 1.34 0.04 0.11"}, "run_times": ["a search for a fragment's poses with the learned potential PET-MAD (67 atoms): 59 s on 16 vCPUs (AMD EPYC).", "relaxations with a learned potential, and not DFT (67 atoms): 3 s on one shared H100.", "rev-vdW-DF2 relaxation of a slab, 3 runs (64 to 67 atoms): 27 to 112 s each on 16 vCPUs (AMD EPYC).", "rev-vdW-DF2 single point on a slab, with a search for lower electronic states, 3 runs (64 to 67 atoms): 21 to 254 s each on 16 vCPUs (AMD EPYC).", "r²SCAN+rVV10 single point on a slab, with a search for lower electronic states, 2 runs (64 to 67 atoms): 103 to 136 s each on 16 vCPUs (AMD EPYC).", "optB88-vdW single point on a slab, with a search for lower electronic states, 2 runs (64 to 67 atoms): 43 to 60 s each on 16 vCPUs (AMD EPYC).", "RPBE single point on a slab, with a search for lower electronic states, 2 runs (64 to 67 atoms): 26 to 44 s each on 16 vCPUs (AMD EPYC).", "rev-vdW-DF2 force constants of an adsorbate by finite differences in the DFT code (67 atoms): 243 s on 16 vCPUs (AMD EPYC)."]}